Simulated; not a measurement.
{"formula": "RuS2", "space_group": "Pa-3", "property": "doping limits", "method": {"name": "r²SCAN supercells of the charged native defects, at one k-point, corrected for their size, and set against HSE06's band edges", "program": "VASP 6.6.1, with our DFT code for the band edges and the permittivity, and pydefect 0.10.1 for the correction", "known_error": "Where two crystals' limits differed by 0.75 eV or more, the one with the lower value had reached the higher measured carrier density in 26 of 26 p-type pairs, mostly against three oxides, and 36 of 47 n-type ones, and in wide gaps the limits can be too hopeful by 0.7 eV or more."}, "notes": ["A limit is the Fermi level at which the first of these native defects costs nothing, and says nothing of whether a dopant dissolves or is shallow."], "values": {"host_band_gap_eV": 1.73, "p_type_limit_above_valence_band_eV": -0.37, "n_type_limit_below_conduction_band_eV": -1.41, "growth_for_these_limits": "the best for each doping"}, "structure": {"cell": {"a": 5.632}, "sites": [["Ru", "4a", 0, 0, 0], ["S", "8c", 0.3879, 0.3879, 0.3879]], "relaxed_in": "r²SCAN", "starting_structure": "a measured one from the Crystallography Open Database"}, "ground_state": {"method": "r²SCAN", "program": "our DFT code", "energy_above_hull_meV_per_atom": 0, "magnetic_order": "none"}, "notes_on_the_results": {"notes": ["The limits are from vacancies of Ru and S; the vacancy of a whole S₂ group; interstitial Ru and S; the antisites Ru on S and S on Ru. Net charges are in brackets, with any spin. The elements' usual charges are no guide here, so each is taken with its electrons paired at growing charges of both signs, up to one that is too great for it, and beyond 4 only as far as its ions' full charges lead. Unpaired electrons are tried where one of those states has a level for them. A listed state needn't be the defect's stable one anywhere in the gap, and at a high charge may include carriers that the host traps beside it. A defect that rebuilds its bonds in a way that wasn't calculated may cost less, which would make a limit too hopeful. No group was calculated as an interstitial. The supercell has 48 atoms, and its images lie 9.8 Å apart. There, at one mean-value k-point, away from Γ, VASP relaxed 109 defect structures with PBEsol, and then, with r²SCAN, each defect's best at each charge that it held. A relaxation stops, often at its first step in the second functional, once it is predicted to gain under 4 meV more in the first or 8 meV in the second, and that gain is counted. One that runs out of steps may have up to 50 meV left. The size correction (after Kumagai and Oba) uses a static permittivity of 17.5.", "Aligned by the mean electrostatic potential, HSE06's valence-band top lies 0.64 eV below r²SCAN's, and its conduction-band bottom 0.23 eV above r²SCAN's, whose gap is 0.86 eV with the supercell's settings. The chemical potentials are bounded by the crystal's competing phases, calculated in our DFT code with r²SCAN at 0 K. Any lower form of its own formula is ignored.", "p-type limit: −0.37 eV, counted from the valence-band top into the gap, and so inside the band. Only with the Fermi level there would the Ru vacancy (5+, spin 3/2) and interstitial Ru (4+) cost nothing. This is in the growth that favours p-type doping most, with chemical potentials, counted from the elements at 0 K, of −0.27 eV for Ru and −0.92 eV for S.", "In that growth, with the Fermi level at the valence-band top, the formation energies, in the order in which the donors would pin it, are 1.87 eV for the Ru vacancy (5+, spin 3/2), 1.50 eV for interstitial Ru (4+), 1.99 eV for interstitial Ru (5+, spin 1/2), 1.92 eV for Ru on S (4+), 1.46 eV for Ru on S (3+, spin 1/2), 1.51 eV for the Ru vacancy (3+, spin 3/2), 2.16 eV for S on Ru (4+), 1.22 eV for Ru on S (2+), 1.22 eV for the S vacancy (2+), 2.56 eV for the Ru vacancy (4+, spin 1), 3.31 eV for S on Ru (5+, spin 1/2), 2.17 eV for interstitial Ru (3+, spin 1/2), 2.99 eV for interstitial S (4+), 1.94 eV for the Ru vacancy (2+, spin 1), 3.05 eV for S on Ru (3+, spin 1/2), 3.46 eV for interstitial S (3+, spin 1/2), 2.88 eV for S on Ru (2+), 3.01 eV for interstitial Ru (2+), 1.90 eV for the S vacancy (+, spin 1/2), 4.08 eV for interstitial S (2+), 2.13 eV for Ru on S (+, spin 1/2), 3.26 eV for the Ru vacancy (+, spin 1/2) and 4.23 eV for interstitial Ru (+, spin 1/2). Where a defect costs more at a greater charge, by these energies it never takes that charge with the Fermi level in the gap. Around the Ru vacancy (5+, spin 3/2), its 6 nearest S (at first 2.36 Å away) move about 0.15 Å outwards.", "n-type limit: −1.41 eV, counted from the conduction-band bottom into the gap, and so inside the band. Only with the Fermi level there would the Ru vacancy (2−) and Ru on S (4−) cost nothing. This is in the growth that favours n-type doping most, with chemical potentials, counted from the elements at 0 K, of −0.03 eV for Ru and −1.04 eV for S.", "In that growth, with the Fermi level at the conduction-band bottom, the formation energies, in the order in which the acceptors would pin it, are 2.82 eV for the Ru vacancy (2−), 5.64 eV for Ru on S (4−), 3.69 eV for Ru on S (2−), 3.76 eV for the S vacancy (2−), 8.13 eV for the S₂ vacancy (4−), 8.76 eV for interstitial Ru (4−), 7.01 eV for the S₂ vacancy (3−, spin 1/2), 5.86 eV for the S₂ vacancy (2−, spin 1), 3.04 eV for the S vacancy (−, spin 1/2), 3.15 eV for Ru on S (−, spin 1/2), 3.18 eV for the Ru vacancy (−, spin 1/2), 6.84 eV for interstitial Ru (2−, spin 1), 7.92 eV for S on Ru (2−), 9.06 eV for interstitial S (2−), 5.36 eV for the S₂ vacancy (−, spin 1/2), 6.24 eV for interstitial Ru (−, spin 1/2) and 7.42 eV for S on Ru (−, spin 1/2). Where a defect costs more at a greater charge, by these energies it never takes that charge with the Fermi level in the gap. Around the Ru vacancy (2−), its 6 nearest S (at first 2.36 Å away) move by under 0.05 Å on average.", "The S vacancy (4+), the S vacancy (3+), the S₂ vacancy (2+) and the S₂ vacancy (+) are left out, since each doesn't hold that charge here, and takes electrons from the valence band or from distant atoms. The Ru vacancy (4−), the Ru vacancy (3−), the S vacancy (4−), the S vacancy (3−), the S₂ vacancy (5−), interstitial Ru (3−), interstitial S (4−), interstitial S (−), interstitial S (3−), Ru on S (3−), S on Ru (4−) and S on Ru (3−) are left out, since each doesn't hold that charge here, and gives electrons to the conduction band or to distant atoms. Whether a defect holds a charge was tested only in PBEsol or r²SCAN, so a state that is left out might be held with the Fermi level between r²SCAN's band edge and HSE06's. Both limits lie beyond r²SCAN's own band edges, so such a state could pin the Fermi level sooner. A hole or an electron in a wide orbital that is made of a band's own states is taken to move with that band's edge from r²SCAN to HSE06. The formation energies above include that change, which is 1.28 eV for the Ru vacancy (4+, spin 1), 0.64 eV for the Ru vacancy (+, spin 1/2), 0.64 eV for the Ru vacancy (5+, spin 3/2), 0.64 eV for interstitial Ru (5+, spin 1/2), 1.28 eV for Ru on S (4+), 0.64 eV for Ru on S (3+, spin 1/2), 0.64 eV for S on Ru (3+, spin 1/2), 1.28 eV for S on Ru (5+, spin 1/2), 0.47 eV for the S vacancy (2−), 0.23 eV for the S vacancy (−, spin 1/2), 0.23 eV for the S₂ vacancy (2−, spin 1), 0.94 eV for the S₂ vacancy (4−), 0.23 eV for the S₂ vacancy (−, spin 1/2), 0.70 eV for the S₂ vacancy (3−, spin 1/2), 0.23 eV for interstitial Ru (2−, spin 1), 0.47 eV for interstitial Ru (4−), 0.23 eV for interstitial Ru (−, spin 1/2), 0.47 eV for interstitial S (2−), 0.47 eV for Ru on S (4−), 0.47 eV for S on Ru (2−) and 0.47 eV for S on Ru (−, spin 1/2). Far inside a band, a charge state that wasn't calculated can form first. So may one that the defect doesn't hold at the band's edge. Such a limit can therefore be too hopeful, by up to about 1 eV.", "The remaining notes are on the crystal's structure and ground state.", "An estimate puts this formula's other structure higher. It rests on a stored DFT result in ABINIT's r²SCAN, shifted by a fit to the scale of our DFT code's r²SCAN. Only the shift depends on a structure that a learned potential relaxed.", "At its size, the gap in r²SCAN is typically 20 to 40% too narrow, by our tests, and can be under half the real one."]}, "run_times": {"this_property": ["Our DFT code, r²SCAN single point (12 atoms, 54 k-points): 6 s on 4 vCPUs (AMD EPYC).", "Our DFT code, HSE06 single point with band energies (12 atoms, 5×5×5 k-mesh, bands at 3 k-points): 54 s on 16 vCPUs (AMD EPYC).", "Our DFT code, r²SCAN single point with band energies (12 atoms, 5×5×5 k-mesh, bands at 4 k-points): 6 s on 4 vCPUs (AMD EPYC).", "Our DFT code, r²SCAN DFPT Γ-point phonons, permittivity and Born charges with their ground state (12 atoms, 128 k-points, further k-points of its own for the field's response): 30 s on 16 vCPUs (AMD EPYC).", "pydefect, finite-size charge corrections, 167 runs: 1 to 3 s each on 4 vCPUs, summing to 6.5 min.", "Its runs, timed or not, include those on the perfect crystal, and any on an element, but not those behind its hull of competing phases."]}}